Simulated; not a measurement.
{"formula": "CrNb4S8", "space_group": "P6_3/mmc", "property": "Raman spectrum", "method": {"name": "harmonic modes at Γ, from force constants by displacements in r²SCAN", "program": "The DFT code, with our own scripts for the modes and their symmetries", "known_error": "In our tests on 8 metals, half of 23 measured Raman lines were met within 2.1%, but three were 13 to 15% off."}, "notes": ["Only a few kinds of bond are examined in naming a mode's motion, so it may also stretch others.", "The lines' areas aren't calculated.", "The magnetic order has less symmetry than the atoms, and the modes are averaged over its domains, so any splitting that it causes is left out.", "Scattering by magnons is left out.", "The k-points can move a metal's low modes far: in our tests a denser mesh raised one by half in one metal, and made a large imaginary one real in another.", "The remaining notes are on the crystal's structure and ground state.", "Without a U, r²SCAN can turn an insulating sulfide or selenide with moments into a metal, as r²SCAN did GaV₄S₈ in our tests, though most such metals had no gap in HSE06 either.", "r²SCAN can give a metal moments that are too large, or that the real one lacks, and can choose the wrong order."], "caution": "Some of these results are doubtful; see the notes after them.", "structure": {"cell": {"a": 6.682, "c": 12.106}, "sites": [["Cr", "2a", 0, 0, 0], ["Nb", "2b", 0, 0, 0.25], ["Nb", "6h", 0.4937, 0.9874, 0.25], ["S", "4f", "1/3", "2/3", 0.1185], ["S", "12k", 0.1661, 0.3322, 0.6212]], "relaxed_in": "r²SCAN", "starting_structure": "a calculated one from the Materials Project"}, "values": {"lines_allowed_by_symmetry": 16, "strongest_line_cm-1": null, "strongest_line_percent_of_area": null, "strongest_line_efficiency_1e-9_per_cm_per_sr": null, "total_efficiency_1e-9_per_cm_per_sr": null, "lines": [{"frequency_cm-1": 65, "symmetry": "E2g", "kinetic_energy_and_motion": "Nb 63%, S 37%"}, {"frequency_cm-1": 150, "symmetry": "E2g", "kinetic_energy_and_motion": "Nb 62%, S 38%"}, {"frequency_cm-1": 169, "symmetry": "E1g", "kinetic_energy_and_motion": "Nb 70%, S 30%"}, {"frequency_cm-1": 186, "symmetry": "E2g", "kinetic_energy_and_motion": "Nb 86%"}, {"frequency_cm-1": 206, "symmetry": "A1g", "kinetic_energy_and_motion": "Nb 81%, S 19%"}, {"frequency_cm-1": 265, "symmetry": "E1g", "kinetic_energy_and_motion": "S 100%"}, {"frequency_cm-1": 293, "symmetry": "E1g", "kinetic_energy_and_motion": "S 93%; stretches Nb–S"}, {"frequency_cm-1": 311, "symmetry": "E1g", "kinetic_energy_and_motion": "S 100%"}, {"frequency_cm-1": 325, "symmetry": "E2g", "kinetic_energy_and_motion": "S 74%, Nb 26%; stretches Nb–S"}, {"frequency_cm-1": 335, "symmetry": "E2g", "kinetic_energy_and_motion": "S 85%; stretches Nb–S"}, {"frequency_cm-1": 346, "symmetry": "A1g", "kinetic_energy_and_motion": "S 98%; stretches Nb–S"}, {"frequency_cm-1": 347, "symmetry": "E1g", "kinetic_energy_and_motion": "S 77%, Nb 23%; stretches Nb–S"}, {"frequency_cm-1": 354, "symmetry": "E2g", "kinetic_energy_and_motion": "S 68%, Nb 32%; stretches Nb–S"}, {"frequency_cm-1": 365, "symmetry": "E2g", "kinetic_energy_and_motion": "S 85%, Nb 15%; stretches Nb–S"}, {"frequency_cm-1": 369, "symmetry": "A1g", "kinetic_energy_and_motion": "S 93%; stretches Nb–S"}, {"frequency_cm-1": 391, "symmetry": "A1g", "kinetic_energy_and_motion": "S 91%; stretches Nb–S"}], "optical_modes_by_where_symmetry_allows_them": {"Raman": "4A1g + 5E1g + 7E2g", "infrared": "5A2u + 7E1u", "neither Raman nor infrared": "A1u + 2A2g + 5B1g + 2B1u + B2g + 5B2u + 6E2u"}}, "ground_state": {"method": "r²SCAN", "program": "dft", "energy_above_hull_meV_per_atom": 0, "magnetic_order": "antiferromagnetic"}, "notes_on_the_results": {"notes": ["In r²SCAN the crystal has no gap, so any laser would be in resonance.", "A separate calculation of its harmonic spectrum, by frozen waves, found no imaginary mode at its own wavevectors."]}, "run_times": {"this_property": ["r²SCAN finite-difference Γ-point phonons with their ground state (52 atoms, 90 k-points, spin-polarised): 5.1 h on 16 vCPUs (AMD EPYC)."]}}